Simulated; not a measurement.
{"formula": "TaS3", "space_group": "C2/m", "property": "plasma frequency and Fermi velocity", "method": {"name": "r²SCAN+rVV10", "program": "The DFT code and BoltzTraP2 26.3.1", "known_error": "In our tests on 28 metals, its plasma frequencies missed the measured ones by 13% in the median and were mostly too high, most of all in the magnets Fe and FeSn, at 1.7 and 2.6 times the measured."}, "notes": ["BoltzTraP2 interpolated the bands from 906 irreducible k-points. The sums over the Fermi surface are at 300 K, without spin–orbit coupling. The plasma frequency is Drude's, unscreened. All electrons are taken to have one mean free path λ, which isn't calculated. Correlations that make electrons heavier are left out."], "caution": "Some of these results are doubtful; see the notes after them.", "values": {"plasma_frequency_eV": 2.04, "rms_fermi_velocity_1e5_m_per_s": 5.58, "resistivity_times_mean_free_path_1e-16_ohm_m2": 66.2, "lowest_plasma_frequency_eV": 0.35, "highest_plasma_frequency_eV": 3.43, "resistivity_times_mean_free_path_along_best_axis_1e-16_ohm_m2": 23.3, "resistivity_times_mean_free_path_along_worst_axis_1e-16_ohm_m2": null}, "structure": {"cell": {"a": 20.053, "b": 3.348, "c": 15.174, "beta": 112.28}, "sites": [["Ta", "4i", 0.151, 0, 0.4506], ["Ta", "4i", 0.1511, 0, 0.9511], ["Ta", "4i", 0.3275, 0, 0.7882], ["S", "4i", 0.1033, 0, 0.269], ["S", "4i", 0.103, 0, 0.085], ["S", "4i", 0.2741, 0, 0.592], ["S", "4i", 0.269, 0, 0.26], ["S", "4i", 0.2738, 0, 0.9315], ["S", "4i", 0.3805, 0, 0.1831], ["S", "4i", 0.3794, 0, 0.4461], ["S", "4i", 0.4493, 0, 0.109], ["S", "4i", 0.45, 0, 0.589]], "relaxed_in": "r²SCAN+rVV10", "starting_structure": "a measured one from the Crystallography Open Database"}, "ground_state": {"method": "r²SCAN+rVV10", "program": "dft", "energy_above_hull_meV_per_atom": 0, "magnetic_order": "none"}, "notes_on_the_results": {"notes": ["The plasma frequency is 3.43 eV along b, 0.76 at 26° from c and 0.35 at 26° from the normal to the bc plane, with a root mean square of 2.04.", "The resistivity times λ is 23.3 × 10⁻¹⁶ Ω m² along b, 497 at 27° from c and 2200 at 27° from the normal to the bc plane, with a harmonic mean of 66.2. A product of over 999 isn't given as a value, since it is only rough, and the k-mesh's noise can make it far too low.", "Its free electrons move almost only along one direction. Such a metal often opens a gap by a Peierls distortion, which needs a larger cell or less symmetry than the relaxation allows."]}, "run_times": {"this_property": ["r²SCAN+rVV10 single point with band energies, 7 runs (24 atoms, 135 k-points): from 33 s (bands at 64 k-points) to 2.6 min (bands at 906 k-points) on 16 vCPUs (AMD EPYC), summing to 8.2 min.", "BoltzTraP2, band interpolation and Boltzmann transport, 4 runs (24 atoms, 6 bands): from 2 s (64 irreducible k-points) to 4 s (906 irreducible k-points) on 4 vCPUs (Intel Xeon), summing to 10 s.", "Together these used 2.2 vCPU-hours."]}}